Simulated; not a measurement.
{"film": "amorphous In–Ga–Zn oxide (In:Ga:Zn = 5:1:3)", "defect": "one added F", "series": "Added F atoms in amorphous In–Ga–Zn oxide (In:Ga:Zn = 5:1:3), from site to site", "method": "Plane-wave PAW DFT in our DFT code, at the one k-point (¼, ¼, ¼) and at the film's own fixed lattice. r²SCAN found the structures, with the middle of a smooth cutoff at 330 eV in the searches and then at 540 eV. HSE06, DD-PBE0 and HISS are single points at those structures, at 510 eV. DD-PBE0 has 1/ε∞ = 0.255 of exact exchange, by the film's calculated ε∞, and HISS is a double range-separated hybrid. An even number of electrons was relaxed without spin, and then tested for a lower magnetic state in r²SCAN, but not in the hybrids. \"HSE06, relaxed\" is no single point, but has each structure converged again in HSE06. At each charge DFT relaxed starting structures about the site. Where a first round of those gave a form of the wanted sort, with an even number of electrons, a learned potential proposed more. The lowest form of that sort was taken, which needn't be the lowest in the cell. Where hops were searched, it then settled, step by step, into any lower minimum that it reaches with its charge kept, either over less than 0.2 eV or, if that minimum is no hop away, by a way no higher than its lowest hop. The film wasn't annealed about it. Only the ion F⁻ was searched, between the film's atoms or in the place of an O that it pushes out. The first starts lay within about 3.5 Å of the chosen O, and were followed wherever they relaxed to. A formation energy has the Fermi level at the same method's conduction edge, counts F from ½F₂ at rest, and has Kumagai and Oba's correction for a charge's images. The edges are from a 2×2×2 mesh through Γ. Electrons that spread over more than a quarter of the atoms are the band's, and give no value. Atoms' charges and spins, lengths and harmonic wavenumbers are r²SCAN's, the last with all but the defect's own atoms held. A free energy adds the ideal gases, those atoms' modes and an O₂'s spin states, less the chosen O's three modes for each O of the film that those atoms include or replace, and no other change in the film's vibrations or edges. To see whether the glass itself had relaxed, each of r²SCAN's forms was undone and relaxed, which can miss a gain. A form one hop away wasn't, and may include one. It's the end of a hop that was recorded, and others may end lower. In, Ga and Zn count as bonded to O, F or N within 2.65, 2.35 and 2.5 Å, and to Cl within 0.35 more. Two anions are bonded within 2.1 Å, or 2.3 with Cl. A metal's count of O leaves out an added O₂. Its bond to O is broken or made if it passes that length by 0.15 Å on both sides. Coordinates are in Å from the middle of the defect's anions, or from the O that has most of a lone hole, as are a form's distances to the chosen site and to other forms. The film's change leaves out any atom that is added or taken out, with its bonds.", "film's_making": "The film is modelled by 6 cubic, periodic and stoichiometric cells of 168 atoms, with no surface and no hydrogen of their own. A learned potential cooled each from a melt, at 10 K/ps from 1,900 to 700 K, at no pressure. 2 more of this film's cells were dropped for beginning to crystallise. r²SCAN relaxed the cells to zero pressure, though a cube keeps a shear stress of about 1 GPa, and aged them: it put a vacancy (neutral, and +2) or a proton at each O, or a hydride beside each metal atom, relaxed, undid that and relaxed again, and kept any form that was over 0.04 eV lower with no O–O or metal–metal bond. A wider search can still find lower ones. A sputtered or ALD film isn't made so, and its structure may differ.", "known_errors": "At 30 sites of ten such defects in three compositions, r²SCAN's search was repeated with up to twice the starts and other random shakes. Of their 55 forms, 51 kept their energy within 0.05 eV. The other four differed by 0.3 to 0.5 eV (20 to 35% of r²SCAN's mean gap), two each way, so a search can miss a lower form. In cells four times as large, relaxed again in r²SCAN at the lower cutoff and with no new search, 55 formation energies moved by 0.13 eV, and 39 levels by 0.12 (root mean squares; both about 9% of that gap). Those of charged added O, of two holes and of two trapped electrons moved by up to 0.5. At the same structures, 16 r²SCAN levels differed in VASP by 0.04 eV, and 47 formation energies by 0.08 (root mean squares; 3 and 6% of that gap).", "lab_check": "No energy or level of this defect in an amorphous film was compared with a measurement, so those and their trends with composition are unchecked. In crystals, the enthalpies of making ZnF₂ and GaF₃ from their metals' oxides and F₂, with O₂ given off, were compared with measured ones, at 298 K and with r²SCAN's harmonic modes. HSE06's were 2.5% off (0.05 eV for each F; a root mean square), within our bar of 0.2 eV, r²SCAN's and DD-PBE0's 3%, and HISS's 6%. HSE06's gap of amorphous InGaZnO₄ is 21% under measured ones, and DD-PBE0's and HISS's are 8 to 9% over.", "cell": {"atoms": "In40 Ga8 Zn24 O96", "side_Å": 12.89, "film's_density_g/cm³": 6.31}, "site": "cell 6, site 143, an O that was chosen at random, apart from its cell's others", "cell's_gap_eV": {"r²SCAN": 1.07, "HSE06": 2.14, "DD-PBE0": 2.88, "HISS": 3.07, "HSE06, relaxed": 2.16}, "calculated_static_permittivity_in_the_correction": 14.3, "charges": [{"charge": "−1", "starting_structures": "45", "it_is": "a fluoride ion", "its_anions": [{"atom": "F", "its_metals_(and_how_many_O_each_has)": "In at 2.14 Å (5 O), Zn at 2.21 Å (4 O)", "Bader_charge_e": -0.81}], "from_the_chosen_site_Å": 4.14, "film's_change": {"furthest_move": "O by 1.51 Å", "move_over_0.5_Å": "2 O and 1 Zn", "bonds_broken": "1 In–O and 1 Zn–O", "bonds_made": "1 In–O and 2 Zn–O"}, "atoms_within_3.5_Å_xyz": "F 0.00 0.00 0.00; In 0.46 2.03 0.50; Zn -0.37 -0.53 2.11; O -0.59 -2.28 1.03; O -0.82 1.38 2.09; Ga 1.16 -2.31 0.51; In -1.89 0.61 -1.81; O -0.02 -0.05 -2.69; O 1.64 1.92 -1.16; O -1.09 2.45 -1.09; O 2.56 -1.36 -0.23; O 1.52 -1.23 2.24; Zn -2.14 -2.31 -0.14; O -2.98 -0.76 -0.83; In 2.67 0.23 -1.73; O 2.13 1.61 2.07; Zn 0.53 -2.05 -2.65; Zn 0.29 2.36 -2.56", "its_own_atoms'_wavenumbers_cm⁻¹": [374, 280, 140], "formation_energy_eV": {"r²SCAN": -2.87, "HSE06": -2.76, "DD-PBE0": -3.1, "HISS": -3.39, "HSE06, relaxed": -2.8}, "of_which_the_images'_correction_in_r²SCAN_eV": 0.07, "to_add_for_a_free_energy_eV": {"against": "1 bar of F₂", "100 °C": 0.31}}], "note_on_the_runs": "A run of rough relaxations has up to four, with the time of all and the steps of the longest.", "run_times": ["rough r²SCAN relaxations of a search, in our DFT code, 13 runs (168 to 169 atoms): 76 to 828 s each on 4 vCPUs (AMD EPYC, Intel Xeon).", "relaxations with a learned potential, and not DFT (169 atoms): 7 s on one shared H100.", "r²SCAN relaxation and single point, in our DFT code, 2 runs (168 to 169 atoms): 299 to 324 s each on 8 vCPUs (AMD EPYC, AMD EPYC 9755).", "single points in HSE06, DD-PBE0, HISS, with the search for lower states, in our DFT code (169 atoms): 43 s on one H100.", "HSE06 relaxation and single point, in our DFT code (169 atoms): 26 s on one H100.", "r²SCAN force constants by finite differences, in our DFT code, 2 runs (168 to 169 atoms): 292 to 480 s each on 8 vCPUs (AMD EPYC, AMD EPYC 9755).", "the molecule F₂ in each method, with its modes, in our DFT code (2 atoms): 210 s on 8 vCPUs (AMD EPYC 9755).", "rough r²SCAN relaxations of a search, in our DFT code (168 atoms): 57 s on 8 vCPUs (AMD EPYC).", "single points in HSE06, DD-PBE0, HISS, with the search for lower states, in our DFT code (168 atoms): 61 s on one H200.", "HSE06 relaxation and single point, in our DFT code (168 atoms): 23 s on one H200.", "single points in r²SCAN, HSE06, DD-PBE0, HISS, with the search for lower states, in our DFT code (168 atoms): 125 s on one H200.", "single points in HSE06, with the search for lower states, in our DFT code (168 atoms): 42 s on one H200."]}